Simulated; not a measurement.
{"formula": "Co6Ga5Al", "space_group": "Cmmm", "property": "magnetic moments under pressure", "method": {"name": "r²SCAN, from cells of slightly less and more volume with the shape and atoms relaxed, at 0 K", "program": "dft", "known_error": "In our tests of r²SCAN on three strongly magnetic metals, the net moment's fall with pressure was within 12% of the measured one in two of them, but three times too small in YFe₂, and in 29 crystals whose d ln m/d ln V was 1 or more, another meta-GGA found no magnetic order in half, and typically differed by a factor of two in the rest."}, "notes": ["The remaining notes are on the crystal's structure and ground state.", "r²SCAN can give a metal moments that are too large, or that the real one lacks, and can choose the wrong order."], "values": {"log_moment_slope_with_log_volume": 2.86, "hydrostatic_bulk_modulus_GPa": 183}, "structure": {"cell": {"a": 4.069, "b": 12.202, "c": 5.602}, "sites": [["Co", "4k", 0, 0, 0.2484], ["Co", "8n", 0, 0.333, 0.2501], ["Ga", "2b", 0.5, 0, 0], ["Ga", "4i", 0, 0.1666, 0], ["Ga", "4j", 0, 0.1648, 0.5], ["Al", "2c", 0.5, 0, 0.5]], "relaxed_in": "r²SCAN", "starting_structure": "a calculated one from the Alexandria database"}, "ground_state": {"method": "r²SCAN", "program": "dft", "energy_above_hull_meV_per_atom": 0, "magnetic_order": "antiferromagnetic"}, "notes_on_the_results": {"notes": ["With 2% less and more volume (steps of 0.02 in ln V), and the shape and atoms relaxed, in the same magnetic order, the pressure changes by +3.85 and −3.47 GPa, which is a bulk modulus of 183 GPa. Each 1% of volume changes a by 0.37%, b by 0.37% and c by 0.27%.", "The integral of the spin density's size, which is 0.41 μB per atom, changes by −5.52% when squeezed and by +5.90% when stretched, so d ln m/d ln V is 2.86."]}, "run_times": {"this_property": ["r²SCAN relaxation in a fixed cell, 6 runs (12 atoms, 576 k-points, spin-polarised): from 37 s (1 step) to 66 s (3 steps) on 16 vCPUs (AMD EPYC), summing to 5.0 min."]}}